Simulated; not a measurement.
{"subject": "GaSb with Zn on 6.25% of the Ga sites (1.1×10²¹ cm⁻³)", "series": ["Dopants on 6.25% of the Ga sites of GaSb (1.1×10²¹ cm⁻³)", "Zn on Ga in GaSb"], "host": {"name": "GaSb", "space_group": "F-43m", "conventional_vectors_ang": {"a": [0.0, 0.0, -6.105], "b": [0.0, 6.105, 0.0], "c": [6.105, 0.0, 0.0]}, "about": "Its lattice was relaxed beforehand in our DFT code, with r²SCAN+rVV10.", "conduction_edge_at": "Γ", "valence_edge_at": "Γ"}, "cell": {"about": "One neutral dopant in a periodic cell with the undoped lattice, so the dopants form an ordered array, all of them substitutional, with no pairs, clusters or compensating defects. It doesn't show whether so much can be dissolved, or how much of it would be active in a real sample. In particular, one neutral dopant can't form a negative DX centre by taking another's electron.", "formula": "Ga15Sb16Zn", "nearest_dopants_apart_ang": 10.6, "vectors_ang": [[-6.105, 6.105, 6.105], [6.105, -6.105, 6.105], [6.105, 6.105, -6.105]]}, "structure": {"method": "r²SCAN in VASP 6.6.1 (our patched build), on a k-mesh of 3×3×3, through Γ, with our own optimiser. PBEsol first relaxed 6 starts with no symmetry in a cell of 64 atoms: the dopant on its site, with its neighbours moved out or in, with a bond broken in either of two ways, and shaken. r²SCAN then relaxed the lowest few there, each with the symmetry that it nearly had, and the best once more with no symmetry and a bond stretched. The lowest, and up to three others that might be lower at this concentration, were then relaxed in this cell. A form with less symmetry is taken only if it's lower by about 0.03 eV. In r²SCAN, a dopant whose valence differs from the replaced atom's began with a moment, and unless one is given lost it, or was lower without it. A hybrid's own relaxation, which wasn't run, might trap a carrier that this leaves free.", "site": "Ga site, beside 4 Sb", "point_group": "-43m", "keeps_the_site's_symmetry": true, "dopant's_move_ang": 0.0, "bonds_ang": ["Sb 2.606", "Sb 2.606", "Sb 2.606", "Sb 2.606"], "the_replaced_atom's_bonds_ang": ["Sb 2.643", "Sb 2.643", "Sb 2.643", "Sb 2.643"], "atoms_near_the_dopant_ang": ["Zn 0.000 0.000 0.000", "Sb 1.505 -1.505 -1.505", "Sb -1.505 -1.505 1.505", "Sb -1.505 1.505 -1.505", "Sb 1.505 1.505 1.505"]}, "lattice_strain": {"method": "r²SCAN in VASP 6.6.1 (our patched build): the doped cell's stress, less the undoped cell's and corrected for the plane waves' cutoff and the forces left on its atoms, over the host's stiffness. This is the strain that would free the cell, to first order, averaged over the dopant's orientations. It includes the free carriers' own effect. The bands below are at the undoped lattice, and the gap's further change is the undoped host's under this strain, in r²SCAN.", "known_error": "Against measured lattices, for 17 dopants in Si, Ge, diamond, GaAs, GaSb and two oxides, the median error in the strain over the dopants' density was 0.25 Å³, or 9%, with every sign right, which passed our check. In those oxides, Nb's in SrTiO₃ was 1% too large, and Sn's in In₂O₃ 37% too small. It has no layered host.", "mean_linear_strain_percent": -0.122, "linear_strain_over_the_dopants'_density_ang3": -1.11, "gap's_further_change_eV": 0.028}, "bands": {"method": "Each method is a self-consistent run in VASP 6.6.1 (our patched build) on the structure above, with a Gaussian smearing of 0.08 eV and no spin–orbit coupling. Our own script unfolds its orbitals by projecting them on the host's Bloch states. A doped cell's band edge is where most of the weight of the host's edge state has gone, so the dopant's own states may lie in the gap beyond it. Where the dopant splits degenerate states, an edge or valley is the mean of those that fold onto one k-point of the cell. Changes are from the same cell with no dopant, and an edge's own shift is against the mean potential at the cores of the host's atoms beyond the dopant's neighbours. A share on an atom is that of the weight within all the atoms' spheres. Carriers count as free where over half of their orbital (or 35%, if that gives a whole number of them) lies on the host's few states nearest the edge, or nearly all on its nearest dozen, and the edge itself holds some. Two filled orbitals that share one such state evenly count as one. The plane waves reach 430 eV, with the PAW files Ga_d_GW, Sb_GW and Zn_GW. The undoped host's Fermi surface for that many carriers comes from fine k-meshes of its primitive cell, in the same method, at 0 K, and gives the rigid bands' values. The unfolded band's shift and slope at 4 pairs of k-points then give the values with the dopant, and those with the same carriers in a uniform background in its place. Those points lie away from the array's Bragg planes, on HSE06's surface for the nearest of 0.5, 1, 2 or 3 carriers in the cell. An ordered array also slows an orbital just by mixing in the host's states that it folds nearby, as a random alloy wouldn't. So the slope is divided by that which the same mixture of up to 14 of the nearest would have in the rigid bands. The Fermi level and the edges keep the array's repulsion between those states, except among nearly level ones, whose mean is taken. The optical mass is ne²/ε₀ωp², with ωp unscreened, so a measured plasma edge lies lower by about √ε∞. It has no enhancement by phonons. None of these functionals has the carriers' dynamical screening, which narrows a real doped crystal's gap, and only the hybrid has part of their exchange. The absorption edge is the lowest vertical transition that the carriers don't block, whether or not it's allowed, with no excitons or band tails. The band that holds no carriers is taken to shift as its edge does. The array folds host states near the valence edge onto each other, and the dopant's self-consistent potential mixes them. The scattering potential is the root-mean-square matrix element between those that first become nearly level, about 0.32 eV from the edge and 0.73 Å⁻¹ apart, times the cell's volume. Where a second band is nearly level at the same wavevector, the mean includes the element with it too, which may be zero by symmetry. In the Born approximation the rate of scattering between them goes as its square. It isn't a mobility, and says nothing of scattering between other states. It's left out where the dopant mixes them strongly with further levels.", "known_error": "The masses missed our check against measured plasma energies: for 10 pairs of host and dopant, HSE06's median error was 32%, and the meta-GGAs' 19 to 34%. In HSE06, Mo in In₂O₃ got no mass, and counts as a miss. P in Ge was within 1%, Sn in In₂O₃ about 10% too light, C in GaAs 45% too heavy, and Nb in SrTiO₃ 65% too light. Two labs' masses for Al in ZnO themselves differ by a factor of 1.8. The rise of the absorption edge, or of the Fermi level over the valence edge, missed our check: for 10 donors in oxides and GaN, HSE06's was always above the measured one, by a median of 0.24 eV, or 82%, and the meta-GGAs' by 0.23 to 0.29 eV. It had the right order in 39 of the 41 pairs of one lab's samples that differ by over 0.05 eV. The gap's narrowing by carriers missed our check: for Si in β-Ga₂O₃ and Zn in GaAs, HSE06 gave only about 12% of that inferred from measurements, and the meta-GGAs about 5%. In our tests on F in ZnO and Al in Si, a cutoff of 620 eV with finer grids moved the meta-GGAs' change of gap, Fermi level and mass by at most 1%. For Al in 54 atoms of Si, a finer k-mesh moved HSE06's by 3%, 1% and under 1%. The array's shape matters. For 147 dopants in two shapes of cell, scaled to one concentration, r²SCAN's change of gap differed by a median of 0.012 eV (28% of it), and for one in ten by over 0.04 eV, or more than its own size. Between two shapes of cell, for 120 donors and acceptors in r²SCAN, the dopant's effect on the Fermi level differed by a median of 0.006 eV (2% of its depth), and for one in ten by over 0.04 eV (9%). Its effect on the mass differed by under 4% of the mass for nine in ten. ", "HSE06, a screened hybrid": {"k_mesh": "2×2×2, shifted off Γ", "spin": "It was run without spin.", "outcome": "Each dopant gives 1 free hole to the host's valence band, or 1.1×10²¹ cm⁻³.", "undoped_gap_eV": 0.838, "gap_change_eV": -0.005, "conduction_edge": {"shift_eV": 0.115, "weight_kept_percent": 95, "on_the_dopant_percent": 1.4}, "valence_edge": {"shift_eV": 0.12, "weight_kept_percent": 99, "on_the_dopant_percent": 1.7}, "next_valleys": [{"band": "conduction", "at": "L", "from_the_edge_when_undoped_eV": 0.178, "change_eV": -0.025}, {"band": "conduction", "at": "0.81 of the way from Γ to X", "from_the_edge_when_undoped_eV": 0.527, "change_eV": -0.042}], "free_holes": {"with_the_dopant": {"fermi_level_below_the_valence_edge_eV": 0.378, "fermi_level_below_the_conduction_edge_eV": 1.211, "absorption_edge's_rise_eV": 0.667, "optical_mass_in_electron_masses": 0.343, "unscreened_plasma_energy_eV": 2.1}, "undoped_in_a_uniform_background": {"gap_change_eV": -0.028, "fermi_level_below_the_valence_edge_eV": 0.388, "absorption_edge's_rise_eV": 0.653, "optical_mass_in_electron_masses": 0.344, "unscreened_plasma_energy_eV": 2.1}, "undoped_with_rigid_bands": {"fermi_level_below_the_valence_edge_eV": 0.386, "absorption_edge's_rise_eV": 0.679, "optical_mass_in_electron_masses": 0.344, "unscreened_plasma_energy_eV": 2.1, "states_at_the_fermi_level_per_eV_cm3": 4.7e+21}}, "band_at_the_fermi_surface": {"slope_over_the_undoped_band's": 1.0, "at_each_pair_of_k_points": [1.0, 1.01, 1.0, 1.0], "with_only_the_seven_nearest_put_down_to_the_array": 1.0, "with_the_array's_own_slowing": 0.98, "weight_kept_percent": 94, "on_the_dopant_percent": 2.3, "mostly_in_its_shell": "p", "on_the_replaced_atom_when_undoped_percent": 1.5}, "scattering_potential_for_holes_eV_ang3": 63.0}, "r²SCAN, a meta-GGA": {"k_mesh": "6×6×6, shifted off Γ", "spin": "It was run without spin.", "outcome": "Each dopant gives 1 free hole to the host's valence band, or 1.1×10²¹ cm⁻³.", "gap_change_eV": 0.016, "conduction_edge": {"shift_eV": 0.129, "weight_kept_percent": 96, "on_the_dopant_percent": 1.5}, "valence_edge": {"shift_eV": 0.113, "weight_kept_percent": 98, "on_the_dopant_percent": 2.0}, "next_valleys": [{"band": "conduction", "at": "L", "from_the_edge_when_undoped_eV": 0.195, "change_eV": -0.026}, {"band": "conduction", "at": "0.81 of the way from Γ to X", "from_the_edge_when_undoped_eV": 0.559, "change_eV": -0.041}], "free_holes": {"with_the_dopant": {"fermi_level_below_the_valence_edge_eV": 0.375, "fermi_level_below_the_conduction_edge_eV": 0.896, "absorption_edge's_rise_eV": 0.696, "optical_mass_in_electron_masses": 0.343, "unscreened_plasma_energy_eV": 2.1}, "undoped_in_a_uniform_background": {"gap_change_eV": 0.001, "fermi_level_below_the_valence_edge_eV": 0.385, "absorption_edge's_rise_eV": 0.692, "optical_mass_in_electron_masses": 0.345, "unscreened_plasma_energy_eV": 2.1}, "undoped_with_rigid_bands": {"fermi_level_below_the_valence_edge_eV": 0.388, "absorption_edge's_rise_eV": 0.693, "optical_mass_in_electron_masses": 0.343, "unscreened_plasma_energy_eV": 2.1, "states_at_the_fermi_level_per_eV_cm3": 4.8e+21}, "rigid_bands'_change_with_spin_orbit_coupling": {"fermi_level's_depth_eV": 0.197, "optical_mass_percent": 30}}, "band_at_the_fermi_surface": {"slope_over_the_undoped_band's": 1.0, "at_each_pair_of_k_points": [0.99, 1.0, 1.0, 1.0], "with_only_the_seven_nearest_put_down_to_the_array": 0.99, "with_the_array's_own_slowing": 0.97, "weight_kept_percent": 93, "on_the_dopant_percent": 2.6, "mostly_in_its_shell": "p", "on_the_replaced_atom_when_undoped_percent": 1.5}, "scattering_potential_for_holes_eV_ang3": 64.0}, "TASK, a meta-GGA made for band gaps": {"k_mesh": "6×6×6, shifted off Γ", "spin": "It was run without spin.", "outcome": "Each dopant gives 1 free hole to the host's valence band, or 1.1×10²¹ cm⁻³.", "gap_change_eV": 0.016, "conduction_edge": {"shift_eV": 0.146, "weight_kept_percent": 96, "on_the_dopant_percent": 1.3}, "valence_edge": {"shift_eV": 0.13, "weight_kept_percent": 98, "on_the_dopant_percent": 2.0}, "next_valleys": [{"band": "conduction", "at": "L", "from_the_edge_when_undoped_eV": 0.225, "change_eV": -0.032}, {"band": "conduction", "at": "0.81 of the way from Γ to X", "from_the_edge_when_undoped_eV": 0.683, "change_eV": -0.052}], "free_holes": {"with_the_dopant": {"fermi_level_below_the_valence_edge_eV": 0.4, "fermi_level_below_the_conduction_edge_eV": 1.306, "absorption_edge's_rise_eV": 0.714, "optical_mass_in_electron_masses": 0.331, "unscreened_plasma_energy_eV": 2.14}, "undoped_in_a_uniform_background": {"gap_change_eV": 0.002, "fermi_level_below_the_valence_edge_eV": 0.412, "absorption_edge's_rise_eV": 0.711, "optical_mass_in_electron_masses": 0.332, "unscreened_plasma_energy_eV": 2.14}, "undoped_with_rigid_bands": {"fermi_level_below_the_valence_edge_eV": 0.415, "absorption_edge's_rise_eV": 0.712, "optical_mass_in_electron_masses": 0.33, "unscreened_plasma_energy_eV": 2.14, "states_at_the_fermi_level_per_eV_cm3": 4.5e+21}}, "band_at_the_fermi_surface": {"slope_over_the_undoped_band's": 1.0, "at_each_pair_of_k_points": [0.99, 1.0, 1.0, 1.0], "with_only_the_seven_nearest_put_down_to_the_array": 0.99, "with_the_array's_own_slowing": 0.97, "weight_kept_percent": 93, "on_the_dopant_percent": 2.7, "mostly_in_its_shell": "p", "on_the_replaced_atom_when_undoped_percent": 1.5}, "scattering_potential_for_holes_eV_ang3": 71.0}, "LAK, a meta-GGA made for gaps and bonding": {"k_mesh": "6×6×6, shifted off Γ", "spin": "It was run without spin.", "outcome": "Each dopant gives 1 free hole to the host's valence band, or 1.1×10²¹ cm⁻³.", "gap_change_eV": -0.004, "conduction_edge": {"shift_eV": 0.121, "weight_kept_percent": 95, "on_the_dopant_percent": 1.3}, "valence_edge": {"shift_eV": 0.125, "weight_kept_percent": 98, "on_the_dopant_percent": 2.2}, "next_valleys": [{"band": "conduction", "at": "L", "from_the_edge_when_undoped_eV": 0.132, "change_eV": -0.019}, {"band": "conduction", "at": "0.81 of the way from Γ to X", "from_the_edge_when_undoped_eV": 0.467, "change_eV": -0.032}], "free_holes": {"with_the_dopant": {"fermi_level_below_the_valence_edge_eV": 0.375, "fermi_level_below_the_conduction_edge_eV": 1.125, "absorption_edge's_rise_eV": 0.663, "optical_mass_in_electron_masses": 0.349, "unscreened_plasma_energy_eV": 2.08}, "undoped_in_a_uniform_background": {"gap_change_eV": -0.01, "fermi_level_below_the_valence_edge_eV": 0.387, "absorption_edge's_rise_eV": 0.668, "optical_mass_in_electron_masses": 0.351, "unscreened_plasma_energy_eV": 2.08}, "undoped_with_rigid_bands": {"fermi_level_below_the_valence_edge_eV": 0.388, "absorption_edge's_rise_eV": 0.68, "optical_mass_in_electron_masses": 0.349, "unscreened_plasma_energy_eV": 2.08, "states_at_the_fermi_level_per_eV_cm3": 4.7e+21}}, "band_at_the_fermi_surface": {"slope_over_the_undoped_band's": 1.0, "at_each_pair_of_k_points": [1.0, 1.0, 1.0, 1.0], "with_only_the_seven_nearest_put_down_to_the_array": 1.0, "with_the_array's_own_slowing": 0.97, "weight_kept_percent": 92, "on_the_dopant_percent": 2.9, "mostly_in_its_shell": "p", "on_the_replaced_atom_when_undoped_percent": 1.5}, "scattering_potential_for_holes_eV_ang3": 69.0}}, "run_times": ["PBEsol relaxation of a doped cell in VASP, 6 runs (64 atoms): 142 to 245 s each on 16 vCPUs (AMD EPYC, Intel Xeon).", "r²SCAN relaxation of a doped cell in VASP, 2 runs (64 atoms): 874 to 3,915 s each on 32 vCPUs (Intel Xeon).", "r²SCAN relaxation of a doped cell in VASP (32 atoms): 625 s on 16 vCPUs (Intel Xeon).", "r²SCAN bands of the doped cell in VASP (32 atoms): 451 s on 32 vCPUs (Intel Xeon).", "r²SCAN stress of the doped cell in VASP (32 atoms): 732 s on 16 vCPUs (Intel Xeon).", "r²SCAN stress of the undoped cell in VASP (32 atoms): 718 s on 16 vCPUs (AMD EPYC).", "r²SCAN bands of the undoped cell in VASP (32 atoms): 715 s on 32 vCPUs (Intel Xeon).", "r²SCAN bands of the undoped cell with carriers in a uniform background in VASP (32 atoms): 478 s on 32 vCPUs (AMD EPYC).", "TASK bands of the doped cell in VASP (32 atoms): 443 s on 32 vCPUs (Intel Xeon).", "TASK bands of the undoped cell in VASP (32 atoms): 531 s on 32 vCPUs (Intel Xeon).", "TASK bands of the undoped cell with carriers in a uniform background in VASP (32 atoms): 555 s on 32 vCPUs (AMD EPYC).", "LAK bands of the doped cell in VASP (32 atoms): 517 s on 32 vCPUs (AMD EPYC).", "LAK bands of the undoped cell in VASP (32 atoms): 472 s on 32 vCPUs (Intel Xeon).", "LAK bands of the undoped cell with carriers in a uniform background in VASP (32 atoms): 356 s on 32 vCPUs (AMD EPYC).", "HSE06 bands of the doped cell in VASP (32 atoms): 3,388 s on 32 vCPUs (AMD EPYC).", "HSE06 bands of the undoped cell in VASP (32 atoms): 2,316 s on 32 vCPUs (Intel Xeon).", "HSE06 bands of the undoped cell with carriers in a uniform background in VASP (32 atoms): 2,280 s on 32 vCPUs (Intel Xeon)."]}